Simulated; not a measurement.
{"material": "amorphous SiO₂/largely crystalline HfO₂ with an oxide layer of 75% Zr and 25% P", "family": "dipole layers between amorphous silica and largely crystalline hafnia", "design": {"dopant": "P", "codopant": "Zr", "share": 75}, "added_cations_1e14_per_cm2": {"P": 1.81, "Zr": 5.44}, "method": "Learned potentials made this structure. NEP89 quenched the two films, and PET-MAD relaxed them, and then, with every mass set to 25 u, melted the middle of the stack at 5000 K, held it at 3200 K for 4.5 ps, cooled it to 1400 K in 9 ps and then to 100 K, and relaxed it. r²SCAN at 500 eV (PAW, Γ point, dipole correction) then relaxed it for up to 12 steps, towards 0.12 eV/Å. Atoms tagged 0 stayed where the potentials put them, and those tagged 2 moved as one body. The undoped stacks' and crystalline oxides' values were calculated beforehand in the DFT code, with the same PAW files. A threshold shift is the vacuum step of a blank, which is the same stack with a layer of HfO₂, less this stack's. In trials with P alone, no chain of bonds joined the silica to the hafnia in 3 of 16 cells. The shift of such a cell is that of two separate faces with the oxide between them, and not of a bonded gate stack.", "check_against_measurements": "This method missed its check: for six elements, differences between mean shifts were 0.32 V off, where 0.25 was allowed and predicting no change gives 0.44. That supports a large change's direction, and not its size. The other quantities are unchecked. No measured shift was compared for P. No measured shift was compared for Zr.", "limits": "There is no silicon channel, gate metal or fixed charge, and the layer was put at the interface by hand. The potentials have no explicit long-range electrostatics. PET-MAD's energies favour large dipoles more than r²SCAN's do, so it probably exaggerates differences between layers. The slab's free faces can set its gap. The melt's height is fixed by an assumed volume for each oxide, which the added thickness mostly repeats.", "note": "This is one small glass. Its step scatters from glass to glass by 0.6 to 1.2 V, depending on the layer, so only the mean of many is a prediction. A state's shares are as the DFT code divides it among the atoms, and another division would give other shares.", "zero_of_the_shifts": "The blank only adds HfO₂ to HfO₂, which should shift nothing, yet its vacuum step lies 0.26 ± 0.05 V from that of the stack with no layer, for an unknown cause. So the zero of these shifts is unsure by about that much, and those from the blank were mostly more negative than the measured ones. This layer's mean shift is negative from the blank and positive from the stack with no layer, so the calculation doesn't show which way it moves a threshold.", "threshold_shift_of_all_cells_V": {"mean": -0.114, "standard_error": 0.075, "cells": 125, "mean_from_the_stack_with_no_layer": 0.138}, "r2SCAN": {"vacuum_step_hafnia_less_silica_eV": -1.713, "slab_gap_eV": 4.1, "highest_filled_state_shares": {"O": 0.96, "Si": 0.01, "Hf": 0.01, "Zr": 0.01, "P": 0.01}, "lowest_empty_state_shares": {"O": 0.3, "Si": 0.01, "Hf": 0.06, "Zr": 0.63, "P": 0.0}, "threshold_shift_V": 0.446, "largest_force_left_eV_per_angstrom": 0.381, "dopants": {"P": {"effective_coordination_number": 3.96, "oxygen_bond_angstrom": 1.543, "share_of_its_oxygens_on_Si": 0.12, "share_of_its_oxygens_on_Hf": 0.38}, "Zr": {"effective_coordination_number": 4.37, "oxygen_bond_angstrom": 2.029, "share_of_its_oxygens_on_Si": 0.39, "share_of_its_oxygens_on_Hf": 0.3}}, "Si_O_Si_bridges": 43, "oxygens_on_one_Si": 11, "O_O_bonds": 0}, "structure_from_the_learned_potentials": {"cell_angstrom": [10.5, 10.5, 30.0], "elements": "O O Si O O O O O O Si Si O Si Si Si O O O Si O O O Si O O O Si Si O O Si O O O Si O Si O O Si O O O O O Si O Si O Si Si O O Si Si Si O O O O O Si O O O O Si Si O O O O Hf O O Hf Hf O O Hf O O O Hf O O O O O O O O O Hf O O O Hf Hf O O Hf O Hf O O Hf O Hf O Hf O O O Hf O Hf Hf O O O O O Hf Hf O Hf Hf Hf Hf O O O O O O Hf O O O O Hf O O O O O Zr O O Zr O O Zr Zr O O Zr O O P O O P O O O Zr O", "tags": "0111101110000010111110111110000101101110001000100110001101101110110101012112212111112221121122221122211112222121211112222211211211111122112222221111111111111111111111111", "positions_angstrom": [[4.499, 5.243, 8.308], [2.13, 2.664, 9.812], [6.751, 3.662, 11.569], [8.83, 6.772, 13.687], [5.668, 4.569, 10.757], [5.368, 9.921, 8.137], [7.636, 4.403, 12.758], [8.904, 0.433, 10.454], [8.32, 6.284, 11.279], [0.792, 3.009, 8.958], [7.914, 2.068, 6.684], [8.447, 5.785, 8.817], [2.76, 0.124, 5.943], [0.438, 2.083, 6.173], [7.869, 6.87, 9.866], [2.792, 8.955, 5.53], [4.301, 2.713, 15.626], [8.467, 8.379, 9.725], [1.349, 4.613, 12.872], [6.256, 6.867, 9.649], [0.456, 9.332, 9.975], [0.823, 3.657, 5.789], [3.173, 7.054, 11.857], [5.916, 0.999, 10.147], [9.469, 8.898, 12.111], [7.402, 9.053, 13.745], [1.881, 9.579, 10.737], [3.788, 9.513, 8.331], [1.086, 4.467, 8.239], [6.609, 2.054, 5.679], [2.963, 7.455, 6.361], [3.803, 6.507, 10.459], [4.731, 3.863, 6.053], [6.144, 2.395, 12.404], [5.054, 5.765, 9.782], [4.02, 1.155, 5.525], [2.301, 2.044, 11.296], [10.132, 2.774, 10.036], [4.32, 7.585, 12.828], [8.201, 5.135, 7.36], [9.337, 1.757, 5.93], [6.716, 5.608, 6.791], [1.676, 0.537, 11.47], [8.079, 3.522, 7.388], [2.84, 0.066, 7.563], [6.01, 0.874, 8.553], [7.751, 2.966, 10.508], [5.057, 2.26, 6.211], [9.622, 5.495, 6.59], [9.005, 1.994, 10.91], [5.29, 1.196, 11.643], [3.342, 8.028, 7.838], [1.396, 0.926, 5.483], [5.08, 5.308, 6.778], [8.824, 8.393, 13.506], [8.845, 5.545, 12.628], [7.493, 1.018, 7.874], [2.094, 8.266, 11.666], [3.863, 1.912, 11.537], [1.676, 6.366, 6.378], [1.683, 3.109, 12.362], [7.193, 1.227, 17.454], [9.148, 1.993, 12.533], [4.261, 6.503, 5.98], [3.255, 9.663, 9.86], [10.37, 5.038, 12.345], [0.707, 5.04, 6.727], [9.435, 9.398, 10.565], [0.707, 1.94, 7.755], [2.401, 5.738, 12.414], [5.08, 1.998, 7.824], [5.274, 10.34, 12.452], [9.018, 4.737, 22.978], [3.888, 2.532, 18.663], [5.412, 7.606, 17.306], [3.766, 2.15, 24.083], [7.266, 2.151, 24.085], [3.594, 6.512, 15.774], [5.515, 6.1, 24.458], [1.94, 8.949, 19.329], [5.594, 10.312, 20.592], [5.384, 7.555, 20.517], [9.036, 5.052, 20.849], [9.088, 8.991, 19.124], [0.262, 8.874, 22.702], [9.019, 3.295, 24.507], [3.766, 8.873, 22.699], [1.604, 4.578, 14.512], [0.336, 10.348, 18.913], [3.77, 6.151, 22.5], [0.265, 5.007, 18.938], [0.938, 9.343, 16.53], [7.26, 8.872, 22.7], [9.01, 9.986, 22.985], [7.264, 6.153, 22.5], [9.011, 0.851, 24.458], [2.054, 2.278, 20.506], [0.229, 6.396, 20.433], [5.514, 9.99, 22.988], [7.27, 3.623, 22.692], [2.015, 3.293, 24.501], [0.266, 1.225, 20.404], [1.854, 4.191, 17.024], [5.48, 3.908, 19.161], [10.125, 1.643, 15.385], [0.266, 6.154, 22.498], [5.518, 4.739, 22.976], [5.514, 0.854, 24.464], [0.263, 7.396, 24.088], [8.229, 0.426, 18.453], [3.764, 7.397, 24.088], [7.228, 8.275, 19.087], [9.01, 8.541, 24.512], [5.465, 5.046, 20.847], [8.989, 3.906, 19.072], [5.903, 7.094, 14.986], [7.219, 6.572, 20.418], [0.264, 2.15, 24.082], [2.014, 6.098, 24.454], [3.768, 3.622, 22.69], [2.014, 0.851, 24.455], [0.262, 0.902, 22.498], [5.59, 2.374, 20.565], [7.301, 1.172, 20.386], [7.26, 7.397, 24.089], [1.999, 4.985, 20.818], [2.032, 3.782, 19.092], [2.014, 9.985, 22.983], [5.259, 8.872, 18.892], [3.675, 6.409, 20.418], [3.578, 10.296, 18.75], [8.974, 10.293, 20.827], [2.02, 10.286, 20.868], [0.295, 7.815, 18.917], [3.772, 0.902, 22.501], [2.014, 8.54, 24.511], [3.84, 1.172, 20.278], [8.973, 2.359, 20.48], [7.261, 0.903, 22.501], [0.266, 3.623, 22.688], [5.511, 8.544, 24.517], [2.018, 4.737, 22.976], [9.014, 6.1, 24.456], [5.517, 3.297, 24.503], [9.904, 8.869, 14.669], [3.495, 7.786, 18.882], [1.955, 7.55, 20.82], [0.044, 4.903, 16.093], [9.401, 4.279, 14.577], [7.069, 2.547, 18.495], [0.406, 0.918, 17.03], [7.452, 1.635, 15.942], [9.17, 4.002, 17.108], [4.139, 0.954, 16.516], [5.401, 8.901, 13.855], [7.246, 5.1, 19.001], [5.318, 5.115, 16.6], [8.666, 2.478, 14.41], [4.469, 10.032, 15.24], [3.736, 5.015, 18.928], [5.107, 6.616, 16.181], [0.099, 6.942, 16.144], [2.204, 1.247, 16.708], [10.264, 8.442, 16.12], [9.076, 8.769, 17.024], [0.305, 2.401, 18.627], [5.835, 0.335, 17.66], [3.352, 4.44, 15.762], [9.017, 7.551, 20.639]]}, "structure_after_r2SCAN": {"cell_angstrom": [10.5, 10.5, 30.0], "elements": "O O Si O O O O O O Si Si O Si Si Si O O O Si O O O Si O O O Si Si O O Si O O O Si O Si O O Si O O O O O Si O Si O Si Si O O Si Si Si O O O O O Si O O O O Si Si O O O O Hf O O Hf Hf O O Hf O O O Hf O O O O O O O O O Hf O O O Hf Hf O O Hf O Hf O O Hf O Hf O Hf O O O Hf O Hf Hf O O O O O Hf Hf O Hf Hf Hf Hf O O O O O O Hf O O O O Hf O O O O O Zr O O Zr O O Zr Zr O O Zr O O P O O P O O O Zr O", "tags": "0111101110000010111110111110000101101110001000100110001101101110110101012112212111112221121122221122211112222121211112222211211211111122112222221111111111111111111111111", "positions_angstrom": [[4.499, 5.243, 8.308], [2.123, 2.631, 9.801], [6.683, 3.702, 11.378], [9.058, 6.894, 13.638], [5.552, 4.597, 10.679], [5.368, 9.921, 8.137], [7.545, 4.461, 12.544], [8.864, 0.477, 10.258], [8.292, 6.422, 11.33], [0.792, 3.009, 8.958], [7.914, 2.068, 6.684], [8.447, 5.785, 8.817], [2.76, 0.124, 5.943], [0.438, 2.083, 6.173], [7.889, 6.893, 9.859], [2.792, 8.955, 5.53], [3.996, 2.81, 15.327], [8.49, 8.394, 9.615], [1.305, 4.676, 12.677], [6.274, 6.895, 9.622], [0.462, 9.396, 9.905], [0.823, 3.657, 5.789], [3.163, 7.107, 11.794], [5.892, 0.982, 10.155], [9.39, 9.049, 11.993], [7.391, 8.979, 13.77], [1.864, 9.607, 10.715], [3.788, 9.513, 8.331], [1.086, 4.467, 8.239], [6.609, 2.054, 5.679], [2.963, 7.455, 6.361], [3.814, 6.648, 10.384], [4.731, 3.863, 6.053], [6.174, 2.454, 12.341], [5.035, 5.846, 9.732], [4.02, 1.155, 5.525], [2.302, 2.046, 11.293], [10.097, 2.824, 9.997], [4.307, 7.653, 12.774], [8.201, 5.135, 7.36], [9.337, 1.757, 5.93], [6.716, 5.608, 6.791], [1.683, 0.544, 11.487], [8.079, 3.522, 7.388], [2.84, 0.066, 7.563], [6.01, 0.874, 8.553], [7.651, 2.987, 10.303], [5.057, 2.26, 6.211], [9.622, 5.495, 6.59], [8.913, 2.024, 10.743], [5.29, 1.213, 11.649], [3.342, 8.028, 7.838], [1.396, 0.926, 5.483], [5.08, 5.308, 6.778], [8.866, 8.506, 13.408], [8.891, 5.561, 12.641], [7.493, 1.018, 7.874], [2.047, 8.288, 11.643], [3.865, 1.93, 11.573], [1.676, 6.366, 6.378], [1.669, 3.138, 12.314], [6.736, 1.666, 17.105], [8.971, 2.029, 12.362], [4.261, 6.503, 5.98], [3.253, 9.681, 9.862], [10.379, 5.115, 12.06], [0.707, 5.04, 6.727], [9.418, 9.458, 10.43], [0.707, 1.94, 7.755], [2.454, 5.736, 12.295], [5.08, 1.998, 7.824], [5.331, 10.407, 12.532], [8.535, 5.252, 22.626], [3.363, 3.033, 18.305], [5.003, 7.583, 17.282], [3.284, 2.665, 23.732], [6.784, 2.666, 23.734], [3.393, 6.482, 15.539], [5.033, 6.614, 24.107], [1.469, 9.433, 18.93], [5.101, 10.773, 20.238], [4.942, 8.052, 20.195], [8.532, 5.549, 20.5], [8.623, 9.496, 18.816], [-0.22, 9.388, 22.35], [8.536, 3.81, 24.156], [3.283, 9.388, 22.347], [1.341, 4.743, 14.324], [-0.138, 10.839, 18.633], [3.287, 6.666, 22.148], [-0.21, 5.463, 18.664], [0.889, 9.664, 16.503], [6.778, 9.386, 22.349], [8.528, 10.5, 22.634], [6.781, 6.668, 22.148], [8.529, 1.366, 24.106], [1.557, 2.754, 20.181], [-0.252, 6.89, 20.103], [5.031, 10.504, 22.636], [6.788, 4.137, 22.34], [1.532, 3.807, 24.15], [-0.247, 1.729, 20.073], [1.322, 4.556, 16.768], [5.0, 4.414, 18.732], [9.688, 2.076, 15.133], [-0.216, 6.668, 22.147], [5.036, 5.254, 22.625], [5.032, 1.369, 24.113], [-0.22, 7.911, 23.736], [7.775, 0.898, 18.129], [3.282, 7.912, 23.736], [6.798, 8.729, 18.661], [8.528, 9.056, 24.161], [4.996, 5.541, 20.468], [8.518, 4.392, 18.693], [5.78, 7.048, 15.027], [6.764, 7.03, 20.061], [-0.218, 2.664, 23.73], [1.531, 6.612, 24.103], [3.286, 4.136, 22.338], [1.532, 1.365, 24.103], [-0.22, 1.417, 22.147], [5.108, 2.842, 20.162], [6.8, 1.67, 20.024], [6.778, 7.912, 23.738], [1.526, 5.494, 20.508], [1.538, 4.268, 18.81], [1.531, 10.499, 22.631], [4.835, 9.289, 18.564], [3.207, 6.904, 20.068], [3.127, 10.784, 18.328], [8.492, 10.789, 20.494], [1.605, 10.763, 20.495], [-0.208, 8.302, 18.628], [3.289, 1.417, 22.149], [1.531, 9.055, 24.159], [3.355, 1.652, 19.905], [8.466, 2.857, 20.13], [6.779, 1.418, 22.15], [-0.216, 4.137, 22.336], [5.029, 9.058, 24.165], [1.535, 5.251, 22.625], [8.532, 6.614, 24.105], [5.034, 3.812, 24.151], [9.994, 9.156, 14.465], [3.048, 8.291, 18.54], [1.49, 8.039, 20.442], [-0.326, 5.35, 15.715], [9.145, 4.566, 14.134], [6.612, 3.011, 18.097], [-0.038, 1.347, 16.738], [7.0, 1.965, 15.569], [8.737, 4.578, 16.712], [3.645, 1.07, 16.212], [5.366, 8.91, 13.865], [6.807, 5.566, 18.651], [4.984, 5.107, 16.639], [8.209, 2.74, 14.045], [4.248, 9.98, 15.199], [3.21, 5.505, 18.598], [4.84, 6.614, 16.131], [-0.155, 7.349, 16.141], [1.743, 1.722, 16.304], [10.181, 8.859, 15.984], [8.948, 9.482, 16.678], [-0.213, 2.861, 18.28], [5.398, 0.762, 17.386], [2.962, 4.46, 15.645], [8.522, 8.051, 20.328]]}, "run_times": ["melt and quench of 2 cells with the learned potential PET-MAD, 64 runs (169 atoms): 2,249 to 5,240 s each on 4 vCPUs (AMD EPYC, Intel Xeon).", "r²SCAN relaxation, 126 runs (169 atoms): 118 to 813 s each on 16 vCPUs (AMD EPYC, Intel Xeon).", "HSE06 single point, 3 runs (169 atoms): 500 to 731 s each on 16 vCPUs (AMD EPYC)."]}